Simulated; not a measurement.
{"series": "SiF* → F* + Si* on NbSi₂(10-12)", "what_changes": "the layer that covers the face", "about": "These values are gathered from the members' own records, and the series may have further members that aren't given here. A pair of members is compared in the methods that have both. The methods disagree on it if two put it in opposite orders, each by more than any stated margin, and it's otherwise too close to tell if one is within that margin. Signs are counted likewise. A percentage is null where the mean size is within the margin. Agreement between methods doesn't show that they're right.", "quantities": [{"quantity": "the top above the reactants, in eV", "methods_and_checks": ["Plane-wave PAW DFT. rev-vdW-DF2 made the structures and vibrations, from starts that learned potentials proposed, and r²SCAN+rVV10, optB88-vdW and RPBE are single points on those structures. optB88-vdW is close kin to rev-vdW-DF2, so their agreement shows little. RPBE has no dispersion, so it binds large fragments too weakly, to the slab and to each other. A star marks what is adsorbed. Energies are electronic, with no zero-point energy unless they say so. PET-MAD ran with D3 dispersion. A covered cell keeps its whole layer, and no barrier to getting through that is counted. Against 15 barriers of small molecules on Ru, Rh, Ir and NiAl, derived from measurements (three are those of functionals that match molecular beams, one of them RPBE), the mean absolute error was 0.41 eV (46% of the mean size) in rev-vdW-DF2, 0.50 (55%) in r²SCAN+rVV10, 0.35 (39%) in optB88-vdW and 0.16 (18%) in RPBE. On average rev-vdW-DF2 put the 7 from the gas 0.56 eV (77%) too low, the 5 splittings on the surface 0.29 eV (31%) too low and the 3 recombinations 0.28 eV (22%) too high. In rev-vdW-DF2, 29 differences between them of over 0.2 eV (0.87 on average) were 58% off, and 86% had the right sign. So rev-vdW-DF2 missed our pass mark (0.2 eV and 25%, with differences under 50% off and 85% right in sign). RPBE met it. Trends between faces are barely tested. No measured case had a halogen, a precursor or a large ligand, or was on Mo or a silicide. That check is of clean faces. Among spectators only two values were checked, water's binding among O on Ru and CO's barrier to burning among O on Rh (with 0.44 of a layer, against the measured 0.5), and the mean absolute error was 0.18 eV (20% of the mean size) in rev-vdW-DF2, 0.33 (37%) in r²SCAN+rVV10, 0.18 (21%) in optB88-vdW and 0.27 (30%) in RPBE. These are too few for a pass."], "members": [{"member": "none", "rev-vdW-DF2": 1.26, "r²SCAN+rVV10": 1.3, "optB88-vdW": 1.23, "RPBE": 1.42}, {"member": "Si*, 21 in the cell, or 13.7 a nm²", "note": "Its own record lists doubts. ", "rev-vdW-DF2": 0.47, "r²SCAN+rVV10": 0.64, "optB88-vdW": 0.55, "RPBE": 0.65}], "agreement": {"margin": 0.05, "all methods but RPBE": {"on_each_member's_sign": {"agree": 2, "disagree": 0}, "on_each_pair's_order": {"agree": 1, "disagree": 0}}, "all methods": {"on_each_member's_sign": {"agree": 2, "disagree": 0}, "on_each_pair's_order": {"agree": 1, "disagree": 0}}, "r²SCAN+rVV10 against rev-vdW-DF2": {"on_each_member's_sign": {"agree": 2, "disagree": 0}, "on_each_pair's_order": {"agree": 1, "disagree": 0}, "mean_difference": 0.105, "mean_absolute_difference_as_percent_of_the_mean_size": 12.1, "mean_absolute_difference_in_changes_between_members_as_percent_of_their_mean_size": 16.5}, "optB88-vdW against rev-vdW-DF2": {"on_each_member's_sign": {"agree": 2, "disagree": 0}, "on_each_pair's_order": {"agree": 1, "disagree": 0}, "mean_difference": 0.025, "mean_absolute_difference_as_percent_of_the_mean_size": 6.4, "mean_absolute_difference_in_changes_between_members_as_percent_of_their_mean_size": 13.9}, "RPBE against rev-vdW-DF2": {"on_each_member's_sign": {"agree": 2, "disagree": 0}, "on_each_pair's_order": {"agree": 1, "disagree": 0}, "mean_difference": 0.17, "mean_absolute_difference_as_percent_of_the_mean_size": 19.7, "mean_absolute_difference_in_changes_between_members_as_percent_of_their_mean_size": 2.5}}}]}